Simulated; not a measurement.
{"formula": "AgGa5Se4S4", "space_group": "P-42m", "property": "band gap under pressure", "method": {"name": "r²SCAN, from cells of slightly less and more volume with the shape and atoms relaxed, at 0 K", "program": "dft", "known_error": "In our tests of r²SCAN on nine mostly stiff crystals without moments, the gap's dE/d ln V was on average 1.0 eV from the measured one and its dE/dP 7 meV per GPa, though a soft crystal's error per GPa can be many times that."}, "notes": ["The remaining notes are on the crystal's structure and ground state.", "r²SCAN puts Cu's and Ag's filled d levels too high, so such a compound's gap is typically 0.6 to 1.1 eV too narrow, and can close."], "caution": "Some of these results are doubtful; see the notes after them.", "structure": {"cell": {"a": 5.365, "c": 11.431}, "sites": [["Ag", "1a", 0, 0, 0], ["Ga", "1b", 0.5, 0.5, 0.5], ["Ga", "4m", 0, 0.5, 0.2694], ["Se", "4n", 0.2672, 0.2672, 0.146], ["S", "4n", 0.243, 0.243, 0.606]], "relaxed_in": "r²SCAN", "starting_structure": "a calculated one, made by putting other elements into a structure from the Materials Project or the Crystallography Open Database and relaxing it with the learned potential PET-OMat"}, "values": {"gap_slope_with_pressure_meV_per_GPa": 37.0, "gap_slope_with_log_volume_eV": -1.5, "least_direct_gap_slope_with_log_volume_eV": -0.76, "hydrostatic_bulk_modulus_GPa": 40.6}, "ground_state": {"method": "r²SCAN", "program": "dft", "energy_above_hull_meV_per_atom": 13, "band_gap_eV": 0.94, "magnetic_order": "none"}, "notes_on_the_results": {"notes": ["With 2% less and more volume (steps of 0.02 in ln V), and the shape and atoms relaxed, the pressure changes by +0.85 and −0.78 GPa, which is a bulk modulus of 40.6 GPa. Each 1% of volume changes a by 0.24% and c by 0.53%.", "The r²SCAN gap changes by +29 meV when squeezed and by −31 meV when stretched, so dE/d ln V is −1.50 eV and dE/dP is 37.0 meV per GPa.", "The least direct gap changes by +16 meV when squeezed and by −14 meV when stretched, so its dE/d ln V is −0.76 eV and its dE/dP is 18.8 meV per GPa.", "A slope of under 1 eV in the volume is within the method's error, so even its sign is unsure."]}, "run_times": {"this_property": ["r²SCAN relaxation in a fixed cell, 5 runs (14 atoms, 128 k-points): from 12 s (3 steps) to 23 s (4 steps) on 16 vCPUs (AMD EPYC), summing to 84 s.", "r²SCAN single point with band energies, 3 runs (14 atoms, 64 k-points, bands at 15 k-points): 18 to 19 s each on 4 vCPUs (AMD EPYC), summing to 56 s.", "Together these used 26 vCPU-minutes."]}}